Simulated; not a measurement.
{"formula": "Cr2(PO4)3", "space_group": "R-3", "property": "plasma frequency and Fermi velocity", "method": {"name": "r²SCAN+U (U = 1 eV on Cr)", "program": "The DFT code and BoltzTraP2 26.3.1", "known_error": "In our tests on 28 metals, its plasma frequencies missed the measured ones by 13% in the median and were mostly too high, most of all in the magnets Fe and FeSn, at 1.7 and 2.6 times the measured."}, "notes": ["BoltzTraP2 interpolated the bands from 1922 irreducible k-points. The sums over the Fermi surface are at 300 K, without spin–orbit coupling. The plasma frequency is Drude's, unscreened. All electrons are taken to have one mean free path λ, which isn't calculated. Correlations that make electrons heavier are left out.", "These figures depend on the U, and this method can leave a real Mott insulator metallic.", "These are the figures of the magnetic order that is given, and can change much with that order.", "The remaining notes are on the crystal's structure and ground state.", "r²SCAN+U can choose the wrong magnetic order, or give one to a crystal that really has none."], "caution": "Some of these results are doubtful; see the notes after them.", "values": {"plasma_frequency_eV": 0.7, "rms_fermi_velocity_1e5_m_per_s": 0.94, "resistivity_times_mean_free_path_1e-16_ohm_m2": 103, "lowest_plasma_frequency_eV": 0.59, "highest_plasma_frequency_eV": 0.75, "resistivity_times_mean_free_path_along_best_axis_1e-16_ohm_m2": 91.8, "resistivity_times_mean_free_path_along_worst_axis_1e-16_ohm_m2": 136, "spin_polarisation_of_current_percent": 100}, "structure": {"cell": {"a": 8.202, "c": 21.506}, "sites": [["Cr", "6c", 0, 0, 0.1399], ["Cr", "6c", 0, 0, 0.3553], ["P", "18f", 0.0028, 0.2831, 0.7493], ["O", "18f", 0.0059, 0.8147, 0.1893], ["O", "18f", 0.015, 0.1887, 0.0888], ["O", "18f", 0.0764, 0.2113, 0.6969], ["O", "18f", 0.0795, 0.2193, 0.4032]], "relaxed_in": "r²SCAN+U (U = 1 eV on Cr)", "starting_structure": "a calculated one from the Materials Project"}, "ground_state": {"method": "r²SCAN+U", "program": "dft", "energy_above_hull_meV_per_atom": 77, "magnetic_order": "ferromagnetic"}, "notes_on_the_results": {"notes": ["The plasma frequency is 0.75 eV in the ab plane and 0.59 along c, with a root mean square of 0.70.", "The resistivity times λ is 91.8 × 10⁻¹⁶ Ω m² in the ab plane and 136 along c, with a harmonic mean of 103.", "The mean plasma frequency is 0.70 eV for the majority spin and 0.00 eV for the minority spin, which add in squares. In these sums the two spins have 0.26 and 0.00 states per eV and atom. With one relaxation time, the current's spin polarisation is 100%, in favour of the majority spin.", "In this method it has few carriers, whose number rests on a slight overlap of the bands, so these figures are only rough.", "The remaining notes are on the crystal's structure and ground state.", "The crystal's relaxation began in space group P-1 with 34 atoms in the primitive cell, and ended within 0.03 Å of the higher symmetry of space group R-3.", "The crystal comes out as a metal with its U, which suits insulators: a U favours moments, and an order of charges or orbitals that would open a gap can be missed."]}, "run_times": {"this_property": ["r²SCAN+U single point with band energies, 13 runs (34 atoms, 6×6×6 k-mesh, spin-polarised): from 1.9 min (bands at 112 k-points) to 3.9 min (bands at 320 k-points) on 16 vCPUs (Intel Xeon), summing to 39 min.", "BoltzTraP2, band interpolation and Boltzmann transport, 4 runs (34 atoms): from 2 s (12 bands, 112 irreducible k-points) to 10 s (14 bands, 1,922 irreducible k-points) on 4 vCPUs (AMD EPYC), summing to 17 s.", "Together these used 10 vCPU-hours."]}}